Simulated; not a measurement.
{"formula": "Tl2TeS3", "space_group": "Pnma", "property": "band gap under pressure", "method": {"name": "r²SCAN+rVV10, from cells of slightly less and more volume with the shape and atoms relaxed, at 0 K", "program": "dft", "known_error": "In our tests of r²SCAN on nine mostly stiff crystals without moments, the gap's dE/d ln V was on average 1.0 eV from the measured one and its dE/dP 7 meV per GPa, though a soft crystal's error per GPa can be many times that."}, "notes": ["The slopes leave out spin–orbit coupling, which can change them.", "The remaining notes are on the crystal's structure and ground state.", "The gap in r²SCAN+rVV10 is typically 20 to 30% too narrow, by our tests.", "With spin–orbit coupling a gap in r²SCAN+rVV10 is usually too narrow, so it needn't be nearer the real one than the gap without."], "values": {"gap_slope_with_pressure_meV_per_GPa": -94.4, "gap_slope_with_log_volume_eV": 2.07, "least_direct_gap_slope_with_log_volume_eV": 1.53, "hydrostatic_bulk_modulus_GPa": 22.0}, "structure": {"cell": {"a": 8.087, "b": 13.494, "c": 5.981}, "sites": [["Tl", "8d", 0.1772, 0.079, 0.1879], ["Te", "4c", 0.3887, 0.25, 0.7431], ["S", "4c", 0.4242, 0.25, 0.3477], ["S", "8d", 0.0567, 0.1096, 0.6685]], "relaxed_in": "r²SCAN+rVV10", "starting_structure": "a measured one from the Crystallography Open Database"}, "ground_state": {"method": "r²SCAN+rVV10", "program": "dft", "energy_above_hull_meV_per_atom": 0, "band_gap_eV": 1.36, "band_gap_with_spin_orbit_eV": 1.26, "magnetic_order": "none"}, "notes_on_the_results": {"notes": ["With 2% less and more volume (steps of 0.02 in ln V), and the shape and atoms relaxed, the pressure changes by +0.47 and −0.41 GPa, which is a bulk modulus of 22.0 GPa. Each 1% of volume changes a by 0.65%, b by 0.06% and c by 0.29%.", "The r²SCAN+rVV10 gap changes by −41 meV when squeezed and by +41 meV when stretched, so dE/d ln V is 2.07 eV and dE/dP is −94.4 meV per GPa.", "The least direct gap changes by −32 meV when squeezed and by +29 meV when stretched, so its dE/d ln V is 1.53 eV and its dE/dP is −69.6 meV per GPa."]}, "run_times": {"this_property": ["r²SCAN+rVV10 relaxation in a fixed cell, 6 runs (24 atoms, 60 k-points): from 23 s (3 steps) to 42 s (5 steps) on 16 vCPUs (AMD EPYC), summing to 3.1 min.", "r²SCAN+rVV10 single point with band energies, 3 runs (24 atoms, 18 k-points, bands at 30 k-points): 12 to 16 s each on 16 vCPUs (AMD EPYC), summing to 43 s.", "Together these used 61 vCPU-minutes."]}}